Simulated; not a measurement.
{"formula": "MgB2", "space_group": "P6/mmm", "property": "the elastic constants, and the bulk, shear and Young's moduli", "method": {"name": "small strains, starting from the crystal as relaxed in revPBE+D3", "program": "our DFT code", "run_in": "revPBE+D3", "as_run": ["Our DFT code strained the relaxed crystal, in revPBE+D3."], "in_general": "The cell is strained slightly along each independent direction, its atoms are relaxed, and the elastic constants are read from the stresses, in the ground state's own method and magnetic order. The moduli are Hill's means for a dense polycrystal at 0 K. They say how a perfect crystal gives at first, and nothing of when it yields or breaks. Our DFT code, VASP or ABINIT gives the forces and stresses, and our own scripts fit the constants to them. Outside our DFT code they also relax the atoms, and they correct VASP's stress for its cutoff."}, "notes": ["Our DFT code strained the relaxed crystal, in revPBE+D3."], "structure": {"cell": {"a": 3.036, "c": 3.443}, "sites": [["Mg", "1a", 0, 0, 0], ["B", "2d", "1/3", "2/3", 0.5]], "relaxed_in": "revPBE+D3", "starting_structure": "a measured one from the Crystallography Open Database"}, "values": {"bulk_modulus_in_GPa": 158, "shear_modulus_in_GPa": 136, "Young's_modulus_in_GPa": 317}, "notes_on_the_results": {"notes": ["Elastic constants in GPa (atoms relaxed under strains of about 2%, x along a and y in the plane of a and b): C₁₁ = 456, C₁₂ = 57.5, C₁₃ = 39.8, C₃₃ = 279, C₄₄ = 88.5.", "A polycrystal, by Hill's mean: bulk modulus 158 GPa, shear modulus 136 GPa, Young's modulus 317 GPa, Poisson's ratio 0.17."]}, "run_times": {"this_calculation": ["Our DFT code, revPBE+D3 relaxation in a fixed cell for the elastic constants, 2 runs (3 atoms, 12,096 k-points, 1 step): 3 s each on 4 vCPUs (Intel Xeon).", "Our DFT code, revPBE+D3 relaxation in a fixed cell for the elastic constants, 2 runs (3 atoms, 12,096 k-points): 10 s (4 steps) and 12 s (5 steps) on 16 vCPUs (Intel Xeon).", "Together these used 6.3 vCPU-minutes."]}}